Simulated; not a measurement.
{"formula": "SrMgAu5", "space_group": "I-4m2", "property": "plasma frequency and Fermi velocity", "method": {"name": "r²SCAN", "program": "The DFT code and BoltzTraP2 26.3.1", "known_error": "In our tests on 28 metals, its plasma frequencies missed the measured ones by 13% in the median and were mostly too high, most of all in the magnets Fe and FeSn, at 1.7 and 2.6 times the measured."}, "notes": ["BoltzTraP2 interpolated the bands from 943 irreducible k-points. The sums over the Fermi surface are at 300 K, without spin–orbit coupling. The plasma frequency is Drude's, unscreened. All electrons are taken to have one mean free path λ, which isn't calculated. Correlations that make electrons heavier are left out."], "structure": {"cell": {"a": 7.224, "c": 5.413}, "sites": [["Sr", "2a", 0, 0, 0], ["Mg", "2c", 0, 0.5, 0.25], ["Au", "2d", 0, 0.5, 0.75], ["Au", "8g", 0.304, 0.304, 0]], "relaxed_in": "r²SCAN", "starting_structure": "a calculated one, made by putting other elements into a structure from the Materials Project or the Crystallography Open Database and relaxing it with the learned potential PET-OMat"}, "values": {"plasma_frequency_eV": 4.8, "rms_fermi_velocity_1e5_m_per_s": 7.39, "resistivity_times_mean_free_path_1e-16_ohm_m2": 16.7, "lowest_plasma_frequency_eV": 4.42, "highest_plasma_frequency_eV": 4.99, "resistivity_times_mean_free_path_along_best_axis_1e-16_ohm_m2": 16.2, "resistivity_times_mean_free_path_along_worst_axis_1e-16_ohm_m2": 17.7}, "ground_state": {"method": "r²SCAN", "program": "dft", "energy_above_hull_meV_per_atom": 0, "magnetic_order": "none"}, "notes_on_the_results": {"notes": ["The plasma frequency is 4.99 eV in the ab plane and 4.42 along c, with a root mean square of 4.80. On their own k-mesh, these sums have 0.33 states per eV and atom at the Fermi level.", "The resistivity times λ is 16.2 × 10⁻¹⁶ Ω m² in the ab plane and 17.7 along c, with a harmonic mean of 16.7."]}, "run_times": {"this_property": ["r²SCAN single point with band energies, 2 runs (7 atoms, 320 k-points): 20 s (bands at 60 k-points) and 36 s (bands at 150 k-points) on 4 vCPUs (AMD EPYC).", "r²SCAN single point with band energies, 5 runs (7 atoms, 320 k-points): from 18 s (bands at 320 k-points) to 31 s (bands at 943 k-points) on 16 vCPUs (AMD EPYC), summing to 2.0 min.", "BoltzTraP2, band interpolation and Boltzmann transport, 4 runs (7 atoms, 4 bands): from 10 s (351 irreducible k-points) to 15 s (943 irreducible k-points) on 4 vCPUs (AMD EPYC), summing to 48 s.", "Together these used 39 vCPU-minutes."]}}